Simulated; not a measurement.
{"series": "H beside C on the O site of amorphous InGa₃Zn₂O₈ in a stack of amorphous HfO₂ on amorphous InGa₃Zn₂O₈, by its depth at interface 1, amorphous InGa₃Zn₂O₈ under amorphous HfO₂", "what_changes": "its depth, and with it the local bonds and strain, which differ from site to site", "about": "These values are gathered from the members' own records, and the series may have further members that aren't given here. A pair of members is compared in the methods that have both. The methods disagree on it if two put it in opposite orders, each by more than any stated margin, and it's otherwise too close to tell if one is within that margin. Signs are counted likewise. A percentage is null where the mean size is within the margin. Agreement between methods doesn't show that they're right.", "quantities": [{"quantity": "the binding energy against the free atoms or radicals, in eV, with the Fermi level at mid-gap in amorphous InGa₃Zn₂O₈", "methods_and_checks": ["Plane-wave PAW DFT, with waves that fade out about a cutoff of 510 eV and end at 561, the one k-point (¼, ¼, ¼) and 0.01 eV of Gaussian smearing. The meta-GGA r²SCAN and the screened hybrid HSE06 each relaxed all the atoms, at a fixed lattice. The learned potential PET-MAD proposed the forms. Each defect is in its lowest held charge, and a group such as OH is whole unless a note says otherwise. A layer's band edges are calculated apart, in the same functional on a k-mesh, and lined up by the potential at its inner atoms. They are the bulk material's, and lack a thin layer's confinement, though a monolayer's are those of the lone sheet. A crystal's have r²SCAN's shift from spin–orbit coupling, which nothing else has, and a glass's lie in the tails of its bands. Against 10 measured activation energies of H₂'s reaction with dangling bonds and of the H's loss, with zero-point terms, HSE06 was 0.35 eV off on average (16% of their size). That missed our marks, but beat predicting no change between like cases. The others' mean misses were: HISS 0.36 eV (17%), r²SCAN 0.39 eV (18%). At the Si and Ge of a channel, its barriers counted from H₂ in the gas were on average 0.33 eV too low (21%), and its energies to free an H atom 0.48 eV too high (18%). Some of the measured barriers count from H₂ dissolved in the oxide, which could move that first error by 0.1 eV (6%) either way. Those are all in Si, SiGe, SiC or SiO₂, and no other material's, passivant's or step's energy was checked. r²SCAN's anharmonic X–H stretches were on average 2.6% from 12 measured ones, some of them on free surfaces. That failed our check, as it did no better between like cases than predicting no change. Against 10 measured levels of dangling bonds at Si and SiC under SiO₂, HSE06 was 0.58 eV off on average (28% of the gap). That failed our check, as it did no better between like cases than predicting no change. On Si its +1/0 levels were on average 0.31 eV too low (28%), and its 0/−1 levels 0.13 eV too high (12%). On SiC those of a C adatom over a second-layer C, which may not be the measured centre, were 2.01 eV too high (62%). Against 46 measured levels of main-group defects in bulk crystals, placed in the middle of such stacks' channels, HSE06 gave a value for 43, and was 0.13 eV off on average (7% of the gap). That missed our marks, but beat predicting no change between like cases. Against 24 measured levels of transition metals placed likewise, HSE06 was 0.18 eV off on average (13% of the gap). That passed our check. Against 9 measured levels in insulators, which are less surely assigned, HSE06 gave a value for 7, and was 0.54 eV off on average (8% of the insulator's calculated gap), mostly too low. That missed our marks, but beat predicting no change between like cases. Against 36 measured valence offsets at insulators, HSE06 was 0.73 eV off on average (36% of their size), mostly too low. That missed our marks, but beat predicting no change between like cases. HSE06's isotropic hyperfine couplings were a median of 22% from 9 measured ones. That missed our marks, but beat predicting no change between like cases."], "members": [{"member": "at a depth of -0.1 Å (O257, which was bonded to one Ga, one Hf and one Zn)", "note": "At mid-gap HSE06 has the charge +6 when bare, and +7 with the passivant. In HSE06's charge +7 and +3 the passivant isn't bonded to C261, as it is in the rest. A level between the two sorts moves the passivant, which may have a barrier. Bare: In HSE06 these atoms have left their sites in the clean stack, by up to 4.1 Å: in charge +6, Ga11, Zn42, Zn51, O78, O88, O114, O117 and O191; in charge +4, Ga11, Zn42, Zn51, O88 and O117; in charge +3 and +2, Ga11, O78, O88 and O117; in charge +1 and 0, O88 and O117. The energies and levels of such a charge include that rearrangement. Bare: In HSE06's charge +6, +4, +3, +2 and +1 the stack has rebonded well beyond the defect, and an atom over 5 Å away has moved by over 1 Å. Its energy and levels include that rearrangement. With the passivant: In HSE06 these atoms have left their sites in the clean stack, by up to 4.0 Å: in charge +7, Ga11, Zn42, Zn51, O78, O88, O114, O117 and O191; in charge +5, Ga11, Zn42, Zn51, O78, O88 and O117; in charge +4 and +3, Ga11, O78, O88 and O117; in charge +2 and +1, O88 and O117. The energies and levels of such a charge include that rearrangement. With the passivant: In charge 0 the atoms ended in different forms in HSE06 and r²SCAN, so part of their difference is one of structure. With the passivant: In HSE06's charge +7, +5, +4, +3, +2 and +1 the stack has rebonded well beyond the defect, and an atom over 5 Å away has moved by over 1 Å. Its energy and levels include that rearrangement."}, {"member": "at a depth of 1.9 Å (O227, which was bonded to two Ga and one In)", "note": "At mid-gap HSE06 has the charge +6 when bare, and +7 with the passivant. In HSE06's charge +7, +5 and +4 the passivant isn't bonded to C261, as it is in the rest. A level between the two sorts moves the passivant, which may have a barrier. This site's other passivants may count from the higher form, so their energies needn't compare with these. Bare: In HSE06 these atoms have left their sites in the clean stack, by up to 2.6 Å: in charge +6, C261, Ga21, Zn42, O85, O112, O196, O197, O209, O213 and O237; in charge +4 and +3, C261, Ga21, Zn42, Zn60, O197 and O213; in charge +2, C261, Ga21, Zn42, O197 and O213; in charge +1 and 0, O85; in charge −1 and −2, Zn51. The energies and levels of such a charge include that rearrangement. Bare: In HSE06's charge +6, +4, +3, +2, −1 and −2 the stack has rebonded well beyond the defect, and an atom over 5 Å away has moved by over 1 Å. Its energy and levels include that rearrangement. Bare: In HSE06 the far atoms' potential fits the model of charge +6 poorly, so its correction is less sure. With the passivant: In HSE06 these atoms have left their sites in the clean stack, by up to 3.0 Å: in charge +7, C261, Ga21, Zn42, O85, O112, O114, O196, O197, O209, O213 and O237; in charge +5, C261, Ga21, Zn42, Zn60, O197 and O213; in charge +4, C261, Ga21, Zn42, O114, O196, O197 and O213; in charge +3, C261 and Zn42. The energies and levels of such a charge include that rearrangement. With the passivant: In HSE06's charge +7, +5, +4 and +3 the stack has rebonded well beyond the defect, and an atom over 5 Å away has moved by over 1 Å. Its energy and levels include that rearrangement. With the passivant: In HSE06 the far atoms' potential fits the model of charge +7 poorly, so its correction is less sure. ", "HSE06": 3.84, "HISS": 3.98, "r²SCAN": 3.5}, {"member": "at a depth of 6.8 Å (O65, which was bonded to two Ga and one In)", "note": "At mid-gap HSE06 has the charge +6 when bare, and +7 with the passivant. In HSE06's charge +7 the passivant isn't bonded to C261, as it is in the rest. A level between the two sorts moves the passivant, which may have a barrier. Bare: In HSE06's charge +6 every held start rebonded, so that the defect left the site at which it was made, or spread into the glass. A level to a charge that stayed includes that rearrangement, which needn't be undone when the carrier returns. Bare: In HSE06 these atoms have left their sites in the clean stack, by up to 2.3 Å: in charge +4 and +3, C261 and Ga17; in charge +2, Ga17; in charge +1, Ga17 and O121; in charge −2, O121. The energies and levels of such a charge include that rearrangement. Bare: In charge +3 and +2 the atoms ended in different forms in HSE06 and r²SCAN, so part of their difference is one of structure. Bare: In HSE06's charge +4 and +3 the stack has rebonded well beyond the defect, and an atom over 5 Å away has moved by over 1 Å. Its energy and levels include that rearrangement. Bare: In HSE06 the far atoms' potential fits the model of charge +6 poorly, so its correction is less sure. With the passivant: In r²SCAN charge +3 lies 0.22 eV lower, by its relaxation alone, once the defect has moved to a site nearby, which isn't counted here. With the passivant: In HSE06 these atoms have left their sites in the clean stack, by up to 3.1 Å: in charge +7, C261, Ga17, Zn48, O67, O90, O123 and O184; in charge +5, +4 and +3, C261 and Ga17; in charge +2, +1, 0 and −1, Ga17. The energies and levels of such a charge include that rearrangement. With the passivant: In charge +5 the atoms ended in different forms in HSE06 and r²SCAN, so part of their difference is one of structure. With the passivant: In HSE06's charge +7, +5, +4 and +3 the stack has rebonded well beyond the defect, and an atom over 5 Å away has moved by over 1 Å. Its energy and levels include that rearrangement. With the passivant: In HSE06 the far atoms' potential fits the model of charge +7, +5, +4 and +3 poorly, so its correction is less sure.", "HSE06": 3.04, "r²SCAN": 2.82}]}, {"quantity": "the energy that passivation takes up, in eV, with atoms exchanged with their elements and the Fermi level at mid-gap in amorphous InGa₃Zn₂O₈", "methods_and_checks": ["Plane-wave PAW DFT, with waves that fade out about a cutoff of 510 eV and end at 561, the one k-point (¼, ¼, ¼) and 0.01 eV of Gaussian smearing. The meta-GGA r²SCAN and the screened hybrid HSE06 each relaxed all the atoms, at a fixed lattice. The learned potential PET-MAD proposed the forms. Each defect is in its lowest held charge, and a group such as OH is whole unless a note says otherwise. A layer's band edges are calculated apart, in the same functional on a k-mesh, and lined up by the potential at its inner atoms. They are the bulk material's, and lack a thin layer's confinement, though a monolayer's are those of the lone sheet. A crystal's have r²SCAN's shift from spin–orbit coupling, which nothing else has, and a glass's lie in the tails of its bands. Against 10 measured activation energies of H₂'s reaction with dangling bonds and of the H's loss, with zero-point terms, HSE06 was 0.35 eV off on average (16% of their size). That missed our marks, but beat predicting no change between like cases. The others' mean misses were: HISS 0.36 eV (17%), r²SCAN 0.39 eV (18%). At the Si and Ge of a channel, its barriers counted from H₂ in the gas were on average 0.33 eV too low (21%), and its energies to free an H atom 0.48 eV too high (18%). Some of the measured barriers count from H₂ dissolved in the oxide, which could move that first error by 0.1 eV (6%) either way. Those are all in Si, SiGe, SiC or SiO₂, and no other material's, passivant's or step's energy was checked. r²SCAN's anharmonic X–H stretches were on average 2.6% from 12 measured ones, some of them on free surfaces. That failed our check, as it did no better between like cases than predicting no change. Against 10 measured levels of dangling bonds at Si and SiC under SiO₂, HSE06 was 0.58 eV off on average (28% of the gap). That failed our check, as it did no better between like cases than predicting no change. On Si its +1/0 levels were on average 0.31 eV too low (28%), and its 0/−1 levels 0.13 eV too high (12%). On SiC those of a C adatom over a second-layer C, which may not be the measured centre, were 2.01 eV too high (62%). Against 46 measured levels of main-group defects in bulk crystals, placed in the middle of such stacks' channels, HSE06 gave a value for 43, and was 0.13 eV off on average (7% of the gap). That missed our marks, but beat predicting no change between like cases. Against 24 measured levels of transition metals placed likewise, HSE06 was 0.18 eV off on average (13% of the gap). That passed our check. Against 9 measured levels in insulators, which are less surely assigned, HSE06 gave a value for 7, and was 0.54 eV off on average (8% of the insulator's calculated gap), mostly too low. That missed our marks, but beat predicting no change between like cases. Against 36 measured valence offsets at insulators, HSE06 was 0.73 eV off on average (36% of their size), mostly too low. That missed our marks, but beat predicting no change between like cases. HSE06's isotropic hyperfine couplings were a median of 22% from 9 measured ones. That missed our marks, but beat predicting no change between like cases."], "members": [{"member": "at a depth of -0.1 Å (O257, which was bonded to one Ga, one Hf and one Zn)", "note": "At mid-gap HSE06 has the charge +6 when bare, and +7 with the passivant. In HSE06's charge +7 and +3 the passivant isn't bonded to C261, as it is in the rest. A level between the two sorts moves the passivant, which may have a barrier. Bare: In HSE06 these atoms have left their sites in the clean stack, by up to 4.1 Å: in charge +6, Ga11, Zn42, Zn51, O78, O88, O114, O117 and O191; in charge +4, Ga11, Zn42, Zn51, O88 and O117; in charge +3 and +2, Ga11, O78, O88 and O117; in charge +1 and 0, O88 and O117. The energies and levels of such a charge include that rearrangement. Bare: In HSE06's charge +6, +4, +3, +2 and +1 the stack has rebonded well beyond the defect, and an atom over 5 Å away has moved by over 1 Å. Its energy and levels include that rearrangement. With the passivant: In HSE06 these atoms have left their sites in the clean stack, by up to 4.0 Å: in charge +7, Ga11, Zn42, Zn51, O78, O88, O114, O117 and O191; in charge +5, Ga11, Zn42, Zn51, O78, O88 and O117; in charge +4 and +3, Ga11, O78, O88 and O117; in charge +2 and +1, O88 and O117. The energies and levels of such a charge include that rearrangement. With the passivant: In charge 0 the atoms ended in different forms in HSE06 and r²SCAN, so part of their difference is one of structure. With the passivant: In HSE06's charge +7, +5, +4, +3, +2 and +1 the stack has rebonded well beyond the defect, and an atom over 5 Å away has moved by over 1 Å. Its energy and levels include that rearrangement."}, {"member": "at a depth of 1.9 Å (O227, which was bonded to two Ga and one In)", "note": "At mid-gap HSE06 has the charge +6 when bare, and +7 with the passivant. In HSE06's charge +7, +5 and +4 the passivant isn't bonded to C261, as it is in the rest. A level between the two sorts moves the passivant, which may have a barrier. This site's other passivants may count from the higher form, so their energies needn't compare with these. Bare: In HSE06 these atoms have left their sites in the clean stack, by up to 2.6 Å: in charge +6, C261, Ga21, Zn42, O85, O112, O196, O197, O209, O213 and O237; in charge +4 and +3, C261, Ga21, Zn42, Zn60, O197 and O213; in charge +2, C261, Ga21, Zn42, O197 and O213; in charge +1 and 0, O85; in charge −1 and −2, Zn51. The energies and levels of such a charge include that rearrangement. Bare: In HSE06's charge +6, +4, +3, +2, −1 and −2 the stack has rebonded well beyond the defect, and an atom over 5 Å away has moved by over 1 Å. Its energy and levels include that rearrangement. Bare: In HSE06 the far atoms' potential fits the model of charge +6 poorly, so its correction is less sure. With the passivant: In HSE06 these atoms have left their sites in the clean stack, by up to 3.0 Å: in charge +7, C261, Ga21, Zn42, O85, O112, O114, O196, O197, O209, O213 and O237; in charge +5, C261, Ga21, Zn42, Zn60, O197 and O213; in charge +4, C261, Ga21, Zn42, O114, O196, O197 and O213; in charge +3, C261 and Zn42. The energies and levels of such a charge include that rearrangement. With the passivant: In HSE06's charge +7, +5, +4 and +3 the stack has rebonded well beyond the defect, and an atom over 5 Å away has moved by over 1 Å. Its energy and levels include that rearrangement. With the passivant: In HSE06 the far atoms' potential fits the model of charge +7 poorly, so its correction is less sure. ", "HISS": -1.72, "r²SCAN": -1.16}, {"member": "at a depth of 6.8 Å (O65, which was bonded to two Ga and one In)", "note": "At mid-gap HSE06 has the charge +6 when bare, and +7 with the passivant. In HSE06's charge +7 the passivant isn't bonded to C261, as it is in the rest. A level between the two sorts moves the passivant, which may have a barrier. Bare: In HSE06's charge +6 every held start rebonded, so that the defect left the site at which it was made, or spread into the glass. A level to a charge that stayed includes that rearrangement, which needn't be undone when the carrier returns. Bare: In HSE06 these atoms have left their sites in the clean stack, by up to 2.3 Å: in charge +4 and +3, C261 and Ga17; in charge +2, Ga17; in charge +1, Ga17 and O121; in charge −2, O121. The energies and levels of such a charge include that rearrangement. Bare: In charge +3 and +2 the atoms ended in different forms in HSE06 and r²SCAN, so part of their difference is one of structure. Bare: In HSE06's charge +4 and +3 the stack has rebonded well beyond the defect, and an atom over 5 Å away has moved by over 1 Å. Its energy and levels include that rearrangement. Bare: In HSE06 the far atoms' potential fits the model of charge +6 poorly, so its correction is less sure. With the passivant: In r²SCAN charge +3 lies 0.22 eV lower, by its relaxation alone, once the defect has moved to a site nearby, which isn't counted here. With the passivant: In HSE06 these atoms have left their sites in the clean stack, by up to 3.1 Å: in charge +7, C261, Ga17, Zn48, O67, O90, O123 and O184; in charge +5, +4 and +3, C261 and Ga17; in charge +2, +1, 0 and −1, Ga17. The energies and levels of such a charge include that rearrangement. With the passivant: In charge +5 the atoms ended in different forms in HSE06 and r²SCAN, so part of their difference is one of structure. With the passivant: In HSE06's charge +7, +5, +4 and +3 the stack has rebonded well beyond the defect, and an atom over 5 Å away has moved by over 1 Å. Its energy and levels include that rearrangement. With the passivant: In HSE06 the far atoms' potential fits the model of charge +7, +5, +4 and +3 poorly, so its correction is less sure.", "HSE06": -0.78, "HISS": -0.87, "r²SCAN": -0.49}]}, {"quantity": "the level +7/+5 with the passivant, in eV over the valence edge of amorphous InGa₃Zn₂O₈", "methods_and_checks": ["Plane-wave PAW DFT, with waves that fade out about a cutoff of 510 eV and end at 561, the one k-point (¼, ¼, ¼) and 0.01 eV of Gaussian smearing. The meta-GGA r²SCAN and the screened hybrid HSE06 each relaxed all the atoms, at a fixed lattice. The learned potential PET-MAD proposed the forms. Each defect is in its lowest held charge, and a group such as OH is whole unless a note says otherwise. A layer's band edges are calculated apart, in the same functional on a k-mesh, and lined up by the potential at its inner atoms. They are the bulk material's, and lack a thin layer's confinement, though a monolayer's are those of the lone sheet. A crystal's have r²SCAN's shift from spin–orbit coupling, which nothing else has, and a glass's lie in the tails of its bands. Against 10 measured activation energies of H₂'s reaction with dangling bonds and of the H's loss, with zero-point terms, HSE06 was 0.35 eV off on average (16% of their size). That missed our marks, but beat predicting no change between like cases. The others' mean misses were: HISS 0.36 eV (17%), r²SCAN 0.39 eV (18%). At the Si and Ge of a channel, its barriers counted from H₂ in the gas were on average 0.33 eV too low (21%), and its energies to free an H atom 0.48 eV too high (18%). Some of the measured barriers count from H₂ dissolved in the oxide, which could move that first error by 0.1 eV (6%) either way. Those are all in Si, SiGe, SiC or SiO₂, and no other material's, passivant's or step's energy was checked. r²SCAN's anharmonic X–H stretches were on average 2.6% from 12 measured ones, some of them on free surfaces. That failed our check, as it did no better between like cases than predicting no change. Against 10 measured levels of dangling bonds at Si and SiC under SiO₂, HSE06 was 0.58 eV off on average (28% of the gap). That failed our check, as it did no better between like cases than predicting no change. On Si its +1/0 levels were on average 0.31 eV too low (28%), and its 0/−1 levels 0.13 eV too high (12%). On SiC those of a C adatom over a second-layer C, which may not be the measured centre, were 2.01 eV too high (62%). Against 46 measured levels of main-group defects in bulk crystals, placed in the middle of such stacks' channels, HSE06 gave a value for 43, and was 0.13 eV off on average (7% of the gap). That missed our marks, but beat predicting no change between like cases. Against 24 measured levels of transition metals placed likewise, HSE06 was 0.18 eV off on average (13% of the gap). That passed our check. Against 9 measured levels in insulators, which are less surely assigned, HSE06 gave a value for 7, and was 0.54 eV off on average (8% of the insulator's calculated gap), mostly too low. That missed our marks, but beat predicting no change between like cases. Against 36 measured valence offsets at insulators, HSE06 was 0.73 eV off on average (36% of their size), mostly too low. That missed our marks, but beat predicting no change between like cases. HSE06's isotropic hyperfine couplings were a median of 22% from 9 measured ones. That missed our marks, but beat predicting no change between like cases."], "members": [{"member": "at a depth of -0.1 Å (O257, which was bonded to one Ga, one Hf and one Zn)", "note": "In HSE06's charge +7 and +3 the passivant isn't bonded to C261, as it is in the rest. A level between the two sorts moves the passivant, which may have a barrier. Bare: In HSE06 these atoms have left their sites in the clean stack, by up to 4.1 Å: in charge +6, Ga11, Zn42, Zn51, O78, O88, O114, O117 and O191; in charge +4, Ga11, Zn42, Zn51, O88 and O117; in charge +3 and +2, Ga11, O78, O88 and O117; in charge +1 and 0, O88 and O117. The energies and levels of such a charge include that rearrangement. Bare: In HSE06's charge +6, +4, +3, +2 and +1 the stack has rebonded well beyond the defect, and an atom over 5 Å away has moved by over 1 Å. Its energy and levels include that rearrangement. With the passivant: In HSE06 these atoms have left their sites in the clean stack, by up to 4.0 Å: in charge +7, Ga11, Zn42, Zn51, O78, O88, O114, O117 and O191; in charge +5, Ga11, Zn42, Zn51, O78, O88 and O117; in charge +4 and +3, Ga11, O78, O88 and O117; in charge +2 and +1, O88 and O117. The energies and levels of such a charge include that rearrangement. With the passivant: In charge 0 the atoms ended in different forms in HSE06 and r²SCAN, so part of their difference is one of structure. With the passivant: In HSE06's charge +7, +5, +4, +3, +2 and +1 the stack has rebonded well beyond the defect, and an atom over 5 Å away has moved by over 1 Å. Its energy and levels include that rearrangement."}, {"member": "at a depth of 1.9 Å (O227, which was bonded to two Ga and one In)", "note": "In HSE06's charge +7, +5 and +4 the passivant isn't bonded to C261, as it is in the rest. A level between the two sorts moves the passivant, which may have a barrier. This site's other passivants may count from the higher form, so their energies needn't compare with these. Bare: In HSE06 these atoms have left their sites in the clean stack, by up to 2.6 Å: in charge +6, C261, Ga21, Zn42, O85, O112, O196, O197, O209, O213 and O237; in charge +4 and +3, C261, Ga21, Zn42, Zn60, O197 and O213; in charge +2, C261, Ga21, Zn42, O197 and O213; in charge +1 and 0, O85; in charge −1 and −2, Zn51. The energies and levels of such a charge include that rearrangement. Bare: In HSE06's charge +6, +4, +3, +2, −1 and −2 the stack has rebonded well beyond the defect, and an atom over 5 Å away has moved by over 1 Å. Its energy and levels include that rearrangement. Bare: In HSE06 the far atoms' potential fits the model of charge +6 poorly, so its correction is less sure. With the passivant: In HSE06 these atoms have left their sites in the clean stack, by up to 3.0 Å: in charge +7, C261, Ga21, Zn42, O85, O112, O114, O196, O197, O209, O213 and O237; in charge +5, C261, Ga21, Zn42, Zn60, O197 and O213; in charge +4, C261, Ga21, Zn42, O114, O196, O197 and O213; in charge +3, C261 and Zn42. The energies and levels of such a charge include that rearrangement. With the passivant: In HSE06's charge +7, +5, +4 and +3 the stack has rebonded well beyond the defect, and an atom over 5 Å away has moved by over 1 Å. Its energy and levels include that rearrangement. With the passivant: In HSE06 the far atoms' potential fits the model of charge +7 poorly, so its correction is less sure. "}, {"member": "at a depth of 6.8 Å (O65, which was bonded to two Ga and one In)", "note": "In HSE06 these two charges are never the lowest together. In HSE06's charge +7 the passivant isn't bonded to C261, as it is in the rest. A level between the two sorts moves the passivant, which may have a barrier. Bare: In HSE06's charge +6 every held start rebonded, so that the defect left the site at which it was made, or spread into the glass. A level to a charge that stayed includes that rearrangement, which needn't be undone when the carrier returns. Bare: In HSE06 these atoms have left their sites in the clean stack, by up to 2.3 Å: in charge +4 and +3, C261 and Ga17; in charge +2, Ga17; in charge +1, Ga17 and O121; in charge −2, O121. The energies and levels of such a charge include that rearrangement. Bare: In charge +3 and +2 the atoms ended in different forms in HSE06 and r²SCAN, so part of their difference is one of structure. Bare: In HSE06's charge +4 and +3 the stack has rebonded well beyond the defect, and an atom over 5 Å away has moved by over 1 Å. Its energy and levels include that rearrangement. Bare: In HSE06 the far atoms' potential fits the model of charge +6 poorly, so its correction is less sure. With the passivant: In r²SCAN charge +3 lies 0.22 eV lower, by its relaxation alone, once the defect has moved to a site nearby, which isn't counted here. With the passivant: In HSE06 these atoms have left their sites in the clean stack, by up to 3.1 Å: in charge +7, C261, Ga17, Zn48, O67, O90, O123 and O184; in charge +5, +4 and +3, C261 and Ga17; in charge +2, +1, 0 and −1, Ga17. The energies and levels of such a charge include that rearrangement. With the passivant: In charge +5 the atoms ended in different forms in HSE06 and r²SCAN, so part of their difference is one of structure. With the passivant: In HSE06's charge +7, +5, +4 and +3 the stack has rebonded well beyond the defect, and an atom over 5 Å away has moved by over 1 Å. Its energy and levels include that rearrangement. With the passivant: In HSE06 the far atoms' potential fits the model of charge +7, +5, +4 and +3 poorly, so its correction is less sure.", "HSE06": 2.47, "HISS": 3.12, "r²SCAN": 1.45}]}, {"quantity": "the level +5/+4 with the passivant, in eV over the valence edge of amorphous InGa₃Zn₂O₈", "methods_and_checks": ["Plane-wave PAW DFT, with waves that fade out about a cutoff of 510 eV and end at 561, the one k-point (¼, ¼, ¼) and 0.01 eV of Gaussian smearing. The meta-GGA r²SCAN and the screened hybrid HSE06 each relaxed all the atoms, at a fixed lattice. The learned potential PET-MAD proposed the forms. Each defect is in its lowest held charge, and a group such as OH is whole unless a note says otherwise. A layer's band edges are calculated apart, in the same functional on a k-mesh, and lined up by the potential at its inner atoms. They are the bulk material's, and lack a thin layer's confinement, though a monolayer's are those of the lone sheet. A crystal's have r²SCAN's shift from spin–orbit coupling, which nothing else has, and a glass's lie in the tails of its bands. Against 10 measured activation energies of H₂'s reaction with dangling bonds and of the H's loss, with zero-point terms, HSE06 was 0.35 eV off on average (16% of their size). That missed our marks, but beat predicting no change between like cases. The others' mean misses were: HISS 0.36 eV (17%), r²SCAN 0.39 eV (18%). At the Si and Ge of a channel, its barriers counted from H₂ in the gas were on average 0.33 eV too low (21%), and its energies to free an H atom 0.48 eV too high (18%). Some of the measured barriers count from H₂ dissolved in the oxide, which could move that first error by 0.1 eV (6%) either way. Those are all in Si, SiGe, SiC or SiO₂, and no other material's, passivant's or step's energy was checked. r²SCAN's anharmonic X–H stretches were on average 2.6% from 12 measured ones, some of them on free surfaces. That failed our check, as it did no better between like cases than predicting no change. Against 10 measured levels of dangling bonds at Si and SiC under SiO₂, HSE06 was 0.58 eV off on average (28% of the gap). That failed our check, as it did no better between like cases than predicting no change. On Si its +1/0 levels were on average 0.31 eV too low (28%), and its 0/−1 levels 0.13 eV too high (12%). On SiC those of a C adatom over a second-layer C, which may not be the measured centre, were 2.01 eV too high (62%). Against 46 measured levels of main-group defects in bulk crystals, placed in the middle of such stacks' channels, HSE06 gave a value for 43, and was 0.13 eV off on average (7% of the gap). That missed our marks, but beat predicting no change between like cases. Against 24 measured levels of transition metals placed likewise, HSE06 was 0.18 eV off on average (13% of the gap). That passed our check. Against 9 measured levels in insulators, which are less surely assigned, HSE06 gave a value for 7, and was 0.54 eV off on average (8% of the insulator's calculated gap), mostly too low. That missed our marks, but beat predicting no change between like cases. Against 36 measured valence offsets at insulators, HSE06 was 0.73 eV off on average (36% of their size), mostly too low. That missed our marks, but beat predicting no change between like cases. HSE06's isotropic hyperfine couplings were a median of 22% from 9 measured ones. That missed our marks, but beat predicting no change between like cases."], "members": [{"member": "at a depth of -0.1 Å (O257, which was bonded to one Ga, one Hf and one Zn)", "note": "In HSE06 these two charges are never the lowest together. In HSE06's charge +7 and +3 the passivant isn't bonded to C261, as it is in the rest. A level between the two sorts moves the passivant, which may have a barrier. Bare: In HSE06 these atoms have left their sites in the clean stack, by up to 4.1 Å: in charge +6, Ga11, Zn42, Zn51, O78, O88, O114, O117 and O191; in charge +4, Ga11, Zn42, Zn51, O88 and O117; in charge +3 and +2, Ga11, O78, O88 and O117; in charge +1 and 0, O88 and O117. The energies and levels of such a charge include that rearrangement. Bare: In HSE06's charge +6, +4, +3, +2 and +1 the stack has rebonded well beyond the defect, and an atom over 5 Å away has moved by over 1 Å. Its energy and levels include that rearrangement. With the passivant: In HSE06 these atoms have left their sites in the clean stack, by up to 4.0 Å: in charge +7, Ga11, Zn42, Zn51, O78, O88, O114, O117 and O191; in charge +5, Ga11, Zn42, Zn51, O78, O88 and O117; in charge +4 and +3, Ga11, O78, O88 and O117; in charge +2 and +1, O88 and O117. The energies and levels of such a charge include that rearrangement. With the passivant: In charge 0 the atoms ended in different forms in HSE06 and r²SCAN, so part of their difference is one of structure. With the passivant: In HSE06's charge +7, +5, +4, +3, +2 and +1 the stack has rebonded well beyond the defect, and an atom over 5 Å away has moved by over 1 Å. Its energy and levels include that rearrangement."}, {"member": "at a depth of 1.9 Å (O227, which was bonded to two Ga and one In)", "note": "In HSE06 these two charges are never the lowest together. In HSE06's charge +7, +5 and +4 the passivant isn't bonded to C261, as it is in the rest. A level between the two sorts moves the passivant, which may have a barrier. This site's other passivants may count from the higher form, so their energies needn't compare with these. Bare: In HSE06 these atoms have left their sites in the clean stack, by up to 2.6 Å: in charge +6, C261, Ga21, Zn42, O85, O112, O196, O197, O209, O213 and O237; in charge +4 and +3, C261, Ga21, Zn42, Zn60, O197 and O213; in charge +2, C261, Ga21, Zn42, O197 and O213; in charge +1 and 0, O85; in charge −1 and −2, Zn51. The energies and levels of such a charge include that rearrangement. Bare: In HSE06's charge +6, +4, +3, +2, −1 and −2 the stack has rebonded well beyond the defect, and an atom over 5 Å away has moved by over 1 Å. Its energy and levels include that rearrangement. Bare: In HSE06 the far atoms' potential fits the model of charge +6 poorly, so its correction is less sure. With the passivant: In HSE06 these atoms have left their sites in the clean stack, by up to 3.0 Å: in charge +7, C261, Ga21, Zn42, O85, O112, O114, O196, O197, O209, O213 and O237; in charge +5, C261, Ga21, Zn42, Zn60, O197 and O213; in charge +4, C261, Ga21, Zn42, O114, O196, O197 and O213; in charge +3, C261 and Zn42. The energies and levels of such a charge include that rearrangement. With the passivant: In HSE06's charge +7, +5, +4 and +3 the stack has rebonded well beyond the defect, and an atom over 5 Å away has moved by over 1 Å. Its energy and levels include that rearrangement. With the passivant: In HSE06 the far atoms' potential fits the model of charge +7 poorly, so its correction is less sure. "}, {"member": "at a depth of 6.8 Å (O65, which was bonded to two Ga and one In)", "note": "In HSE06 these two charges are never the lowest together. In HSE06's charge +7 the passivant isn't bonded to C261, as it is in the rest. A level between the two sorts moves the passivant, which may have a barrier. Bare: In HSE06's charge +6 every held start rebonded, so that the defect left the site at which it was made, or spread into the glass. A level to a charge that stayed includes that rearrangement, which needn't be undone when the carrier returns. Bare: In HSE06 these atoms have left their sites in the clean stack, by up to 2.3 Å: in charge +4 and +3, C261 and Ga17; in charge +2, Ga17; in charge +1, Ga17 and O121; in charge −2, O121. The energies and levels of such a charge include that rearrangement. Bare: In charge +3 and +2 the atoms ended in different forms in HSE06 and r²SCAN, so part of their difference is one of structure. Bare: In HSE06's charge +4 and +3 the stack has rebonded well beyond the defect, and an atom over 5 Å away has moved by over 1 Å. Its energy and levels include that rearrangement. Bare: In HSE06 the far atoms' potential fits the model of charge +6 poorly, so its correction is less sure. With the passivant: In r²SCAN charge +3 lies 0.22 eV lower, by its relaxation alone, once the defect has moved to a site nearby, which isn't counted here. With the passivant: In HSE06 these atoms have left their sites in the clean stack, by up to 3.1 Å: in charge +7, C261, Ga17, Zn48, O67, O90, O123 and O184; in charge +5, +4 and +3, C261 and Ga17; in charge +2, +1, 0 and −1, Ga17. The energies and levels of such a charge include that rearrangement. With the passivant: In charge +5 the atoms ended in different forms in HSE06 and r²SCAN, so part of their difference is one of structure. With the passivant: In HSE06's charge +7, +5, +4 and +3 the stack has rebonded well beyond the defect, and an atom over 5 Å away has moved by over 1 Å. Its energy and levels include that rearrangement. With the passivant: In HSE06 the far atoms' potential fits the model of charge +7, +5, +4 and +3 poorly, so its correction is less sure.", "HSE06": 3.41, "HISS": 3.93, "TASK": 2.53}]}, {"quantity": "the level +5/+1 with the passivant, in eV over the valence edge of amorphous InGa₃Zn₂O₈", "methods_and_checks": ["Plane-wave PAW DFT, with waves that fade out about a cutoff of 510 eV and end at 561, the one k-point (¼, ¼, ¼) and 0.01 eV of Gaussian smearing. The meta-GGA r²SCAN and the screened hybrid HSE06 each relaxed all the atoms, at a fixed lattice. The learned potential PET-MAD proposed the forms. Each defect is in its lowest held charge, and a group such as OH is whole unless a note says otherwise. A layer's band edges are calculated apart, in the same functional on a k-mesh, and lined up by the potential at its inner atoms. They are the bulk material's, and lack a thin layer's confinement, though a monolayer's are those of the lone sheet. A crystal's have r²SCAN's shift from spin–orbit coupling, which nothing else has, and a glass's lie in the tails of its bands. Against 10 measured activation energies of H₂'s reaction with dangling bonds and of the H's loss, with zero-point terms, HSE06 was 0.35 eV off on average (16% of their size). That missed our marks, but beat predicting no change between like cases. The others' mean misses were: HISS 0.36 eV (17%), r²SCAN 0.39 eV (18%). At the Si and Ge of a channel, its barriers counted from H₂ in the gas were on average 0.33 eV too low (21%), and its energies to free an H atom 0.48 eV too high (18%). Some of the measured barriers count from H₂ dissolved in the oxide, which could move that first error by 0.1 eV (6%) either way. Those are all in Si, SiGe, SiC or SiO₂, and no other material's, passivant's or step's energy was checked. r²SCAN's anharmonic X–H stretches were on average 2.6% from 12 measured ones, some of them on free surfaces. That failed our check, as it did no better between like cases than predicting no change. Against 10 measured levels of dangling bonds at Si and SiC under SiO₂, HSE06 was 0.58 eV off on average (28% of the gap). That failed our check, as it did no better between like cases than predicting no change. On Si its +1/0 levels were on average 0.31 eV too low (28%), and its 0/−1 levels 0.13 eV too high (12%). On SiC those of a C adatom over a second-layer C, which may not be the measured centre, were 2.01 eV too high (62%). Against 46 measured levels of main-group defects in bulk crystals, placed in the middle of such stacks' channels, HSE06 gave a value for 43, and was 0.13 eV off on average (7% of the gap). That missed our marks, but beat predicting no change between like cases. Against 24 measured levels of transition metals placed likewise, HSE06 was 0.18 eV off on average (13% of the gap). That passed our check. Against 9 measured levels in insulators, which are less surely assigned, HSE06 gave a value for 7, and was 0.54 eV off on average (8% of the insulator's calculated gap), mostly too low. That missed our marks, but beat predicting no change between like cases. Against 36 measured valence offsets at insulators, HSE06 was 0.73 eV off on average (36% of their size), mostly too low. That missed our marks, but beat predicting no change between like cases. HSE06's isotropic hyperfine couplings were a median of 22% from 9 measured ones. That missed our marks, but beat predicting no change between like cases."], "members": [{"member": "at a depth of -0.1 Å (O257, which was bonded to one Ga, one Hf and one Zn)", "note": "In HSE06's charge +7 and +3 the passivant isn't bonded to C261, as it is in the rest. A level between the two sorts moves the passivant, which may have a barrier. Bare: In HSE06 these atoms have left their sites in the clean stack, by up to 4.1 Å: in charge +6, Ga11, Zn42, Zn51, O78, O88, O114, O117 and O191; in charge +4, Ga11, Zn42, Zn51, O88 and O117; in charge +3 and +2, Ga11, O78, O88 and O117; in charge +1 and 0, O88 and O117. The energies and levels of such a charge include that rearrangement. Bare: In HSE06's charge +6, +4, +3, +2 and +1 the stack has rebonded well beyond the defect, and an atom over 5 Å away has moved by over 1 Å. Its energy and levels include that rearrangement. With the passivant: In HSE06 these atoms have left their sites in the clean stack, by up to 4.0 Å: in charge +7, Ga11, Zn42, Zn51, O78, O88, O114, O117 and O191; in charge +5, Ga11, Zn42, Zn51, O78, O88 and O117; in charge +4 and +3, Ga11, O78, O88 and O117; in charge +2 and +1, O88 and O117. The energies and levels of such a charge include that rearrangement. With the passivant: In charge 0 the atoms ended in different forms in HSE06 and r²SCAN, so part of their difference is one of structure. With the passivant: In HSE06's charge +7, +5, +4, +3, +2 and +1 the stack has rebonded well beyond the defect, and an atom over 5 Å away has moved by over 1 Å. Its energy and levels include that rearrangement.", "HSE06": 3.18, "HISS": 3.78, "TASK": 2.43, "r²SCAN": 2.22}, {"member": "at a depth of 6.8 Å (O65, which was bonded to two Ga and one In)", "note": "In HSE06's charge +7 the passivant isn't bonded to C261, as it is in the rest. A level between the two sorts moves the passivant, which may have a barrier. Bare: In HSE06's charge +6 every held start rebonded, so that the defect left the site at which it was made, or spread into the glass. A level to a charge that stayed includes that rearrangement, which needn't be undone when the carrier returns. Bare: In HSE06 these atoms have left their sites in the clean stack, by up to 2.3 Å: in charge +4 and +3, C261 and Ga17; in charge +2, Ga17; in charge +1, Ga17 and O121; in charge −2, O121. The energies and levels of such a charge include that rearrangement. Bare: In charge +3 and +2 the atoms ended in different forms in HSE06 and r²SCAN, so part of their difference is one of structure. Bare: In HSE06's charge +4 and +3 the stack has rebonded well beyond the defect, and an atom over 5 Å away has moved by over 1 Å. Its energy and levels include that rearrangement. Bare: In HSE06 the far atoms' potential fits the model of charge +6 poorly, so its correction is less sure. With the passivant: In r²SCAN charge +3 lies 0.22 eV lower, by its relaxation alone, once the defect has moved to a site nearby, which isn't counted here. With the passivant: In HSE06 these atoms have left their sites in the clean stack, by up to 3.1 Å: in charge +7, C261, Ga17, Zn48, O67, O90, O123 and O184; in charge +5, +4 and +3, C261 and Ga17; in charge +2, +1, 0 and −1, Ga17. The energies and levels of such a charge include that rearrangement. With the passivant: In charge +5 the atoms ended in different forms in HSE06 and r²SCAN, so part of their difference is one of structure. With the passivant: In HSE06's charge +7, +5, +4 and +3 the stack has rebonded well beyond the defect, and an atom over 5 Å away has moved by over 1 Å. Its energy and levels include that rearrangement. With the passivant: In HSE06 the far atoms' potential fits the model of charge +7, +5, +4 and +3 poorly, so its correction is less sure.", "HSE06": 2.48, "HISS": 2.97, "r²SCAN": 1.56}]}, {"quantity": "the level +4/+3 with the passivant, in eV over the valence edge of amorphous InGa₃Zn₂O₈", "methods_and_checks": ["Plane-wave PAW DFT, with waves that fade out about a cutoff of 510 eV and end at 561, the one k-point (¼, ¼, ¼) and 0.01 eV of Gaussian smearing. The meta-GGA r²SCAN and the screened hybrid HSE06 each relaxed all the atoms, at a fixed lattice. The learned potential PET-MAD proposed the forms. Each defect is in its lowest held charge, and a group such as OH is whole unless a note says otherwise. A layer's band edges are calculated apart, in the same functional on a k-mesh, and lined up by the potential at its inner atoms. They are the bulk material's, and lack a thin layer's confinement, though a monolayer's are those of the lone sheet. A crystal's have r²SCAN's shift from spin–orbit coupling, which nothing else has, and a glass's lie in the tails of its bands. Against 10 measured activation energies of H₂'s reaction with dangling bonds and of the H's loss, with zero-point terms, HSE06 was 0.35 eV off on average (16% of their size). That missed our marks, but beat predicting no change between like cases. The others' mean misses were: HISS 0.36 eV (17%), r²SCAN 0.39 eV (18%). At the Si and Ge of a channel, its barriers counted from H₂ in the gas were on average 0.33 eV too low (21%), and its energies to free an H atom 0.48 eV too high (18%). Some of the measured barriers count from H₂ dissolved in the oxide, which could move that first error by 0.1 eV (6%) either way. Those are all in Si, SiGe, SiC or SiO₂, and no other material's, passivant's or step's energy was checked. r²SCAN's anharmonic X–H stretches were on average 2.6% from 12 measured ones, some of them on free surfaces. That failed our check, as it did no better between like cases than predicting no change. Against 10 measured levels of dangling bonds at Si and SiC under SiO₂, HSE06 was 0.58 eV off on average (28% of the gap). That failed our check, as it did no better between like cases than predicting no change. On Si its +1/0 levels were on average 0.31 eV too low (28%), and its 0/−1 levels 0.13 eV too high (12%). On SiC those of a C adatom over a second-layer C, which may not be the measured centre, were 2.01 eV too high (62%). Against 46 measured levels of main-group defects in bulk crystals, placed in the middle of such stacks' channels, HSE06 gave a value for 43, and was 0.13 eV off on average (7% of the gap). That missed our marks, but beat predicting no change between like cases. Against 24 measured levels of transition metals placed likewise, HSE06 was 0.18 eV off on average (13% of the gap). That passed our check. Against 9 measured levels in insulators, which are less surely assigned, HSE06 gave a value for 7, and was 0.54 eV off on average (8% of the insulator's calculated gap), mostly too low. That missed our marks, but beat predicting no change between like cases. Against 36 measured valence offsets at insulators, HSE06 was 0.73 eV off on average (36% of their size), mostly too low. That missed our marks, but beat predicting no change between like cases. HSE06's isotropic hyperfine couplings were a median of 22% from 9 measured ones. That missed our marks, but beat predicting no change between like cases."], "members": [{"member": "at a depth of -0.1 Å (O257, which was bonded to one Ga, one Hf and one Zn)", "note": "In HSE06 these two charges are never the lowest together. In HSE06's charge +7 and +3 the passivant isn't bonded to C261, as it is in the rest. A level between the two sorts moves the passivant, which may have a barrier. Bare: In HSE06 these atoms have left their sites in the clean stack, by up to 4.1 Å: in charge +6, Ga11, Zn42, Zn51, O78, O88, O114, O117 and O191; in charge +4, Ga11, Zn42, Zn51, O88 and O117; in charge +3 and +2, Ga11, O78, O88 and O117; in charge +1 and 0, O88 and O117. The energies and levels of such a charge include that rearrangement. Bare: In HSE06's charge +6, +4, +3, +2 and +1 the stack has rebonded well beyond the defect, and an atom over 5 Å away has moved by over 1 Å. Its energy and levels include that rearrangement. With the passivant: In HSE06 these atoms have left their sites in the clean stack, by up to 4.0 Å: in charge +7, Ga11, Zn42, Zn51, O78, O88, O114, O117 and O191; in charge +5, Ga11, Zn42, Zn51, O78, O88 and O117; in charge +4 and +3, Ga11, O78, O88 and O117; in charge +2 and +1, O88 and O117. The energies and levels of such a charge include that rearrangement. With the passivant: In charge 0 the atoms ended in different forms in HSE06 and r²SCAN, so part of their difference is one of structure. With the passivant: In HSE06's charge +7, +5, +4, +3, +2 and +1 the stack has rebonded well beyond the defect, and an atom over 5 Å away has moved by over 1 Å. Its energy and levels include that rearrangement."}, {"member": "at a depth of 1.9 Å (O227, which was bonded to two Ga and one In)", "note": "In HSE06 these two charges are never the lowest together. In HSE06's charge +7, +5 and +4 the passivant isn't bonded to C261, as it is in the rest. A level between the two sorts moves the passivant, which may have a barrier. This site's other passivants may count from the higher form, so their energies needn't compare with these. Bare: In HSE06 these atoms have left their sites in the clean stack, by up to 2.6 Å: in charge +6, C261, Ga21, Zn42, O85, O112, O196, O197, O209, O213 and O237; in charge +4 and +3, C261, Ga21, Zn42, Zn60, O197 and O213; in charge +2, C261, Ga21, Zn42, O197 and O213; in charge +1 and 0, O85; in charge −1 and −2, Zn51. The energies and levels of such a charge include that rearrangement. Bare: In HSE06's charge +6, +4, +3, +2, −1 and −2 the stack has rebonded well beyond the defect, and an atom over 5 Å away has moved by over 1 Å. Its energy and levels include that rearrangement. Bare: In HSE06 the far atoms' potential fits the model of charge +6 poorly, so its correction is less sure. With the passivant: In HSE06 these atoms have left their sites in the clean stack, by up to 3.0 Å: in charge +7, C261, Ga21, Zn42, O85, O112, O114, O196, O197, O209, O213 and O237; in charge +5, C261, Ga21, Zn42, Zn60, O197 and O213; in charge +4, C261, Ga21, Zn42, O114, O196, O197 and O213; in charge +3, C261 and Zn42. The energies and levels of such a charge include that rearrangement. With the passivant: In HSE06's charge +7, +5, +4 and +3 the stack has rebonded well beyond the defect, and an atom over 5 Å away has moved by over 1 Å. Its energy and levels include that rearrangement. With the passivant: In HSE06 the far atoms' potential fits the model of charge +7 poorly, so its correction is less sure. ", "TASK": 2.0}, {"member": "at a depth of 6.8 Å (O65, which was bonded to two Ga and one In)", "note": "In HSE06 these two charges are never the lowest together. In HSE06's charge +7 the passivant isn't bonded to C261, as it is in the rest. A level between the two sorts moves the passivant, which may have a barrier. Bare: In HSE06's charge +6 every held start rebonded, so that the defect left the site at which it was made, or spread into the glass. A level to a charge that stayed includes that rearrangement, which needn't be undone when the carrier returns. Bare: In HSE06 these atoms have left their sites in the clean stack, by up to 2.3 Å: in charge +4 and +3, C261 and Ga17; in charge +2, Ga17; in charge +1, Ga17 and O121; in charge −2, O121. The energies and levels of such a charge include that rearrangement. Bare: In charge +3 and +2 the atoms ended in different forms in HSE06 and r²SCAN, so part of their difference is one of structure. Bare: In HSE06's charge +4 and +3 the stack has rebonded well beyond the defect, and an atom over 5 Å away has moved by over 1 Å. Its energy and levels include that rearrangement. Bare: In HSE06 the far atoms' potential fits the model of charge +6 poorly, so its correction is less sure. With the passivant: In r²SCAN charge +3 lies 0.22 eV lower, by its relaxation alone, once the defect has moved to a site nearby, which isn't counted here. With the passivant: In HSE06 these atoms have left their sites in the clean stack, by up to 3.1 Å: in charge +7, C261, Ga17, Zn48, O67, O90, O123 and O184; in charge +5, +4 and +3, C261 and Ga17; in charge +2, +1, 0 and −1, Ga17. The energies and levels of such a charge include that rearrangement. With the passivant: In charge +5 the atoms ended in different forms in HSE06 and r²SCAN, so part of their difference is one of structure. With the passivant: In HSE06's charge +7, +5, +4 and +3 the stack has rebonded well beyond the defect, and an atom over 5 Å away has moved by over 1 Å. Its energy and levels include that rearrangement. With the passivant: In HSE06 the far atoms' potential fits the model of charge +7, +5, +4 and +3 poorly, so its correction is less sure.", "HSE06": 1.49, "HISS": 1.9, "TASK": 1.01, "r²SCAN": 0.63}]}, {"quantity": "the level +3/+2 with the passivant, in eV over the valence edge of amorphous InGa₃Zn₂O₈", "methods_and_checks": ["Plane-wave PAW DFT, with waves that fade out about a cutoff of 510 eV and end at 561, the one k-point (¼, ¼, ¼) and 0.01 eV of Gaussian smearing. The meta-GGA r²SCAN and the screened hybrid HSE06 each relaxed all the atoms, at a fixed lattice. The learned potential PET-MAD proposed the forms. Each defect is in its lowest held charge, and a group such as OH is whole unless a note says otherwise. A layer's band edges are calculated apart, in the same functional on a k-mesh, and lined up by the potential at its inner atoms. They are the bulk material's, and lack a thin layer's confinement, though a monolayer's are those of the lone sheet. A crystal's have r²SCAN's shift from spin–orbit coupling, which nothing else has, and a glass's lie in the tails of its bands. Against 10 measured activation energies of H₂'s reaction with dangling bonds and of the H's loss, with zero-point terms, HSE06 was 0.35 eV off on average (16% of their size). That missed our marks, but beat predicting no change between like cases. The others' mean misses were: HISS 0.36 eV (17%), r²SCAN 0.39 eV (18%). At the Si and Ge of a channel, its barriers counted from H₂ in the gas were on average 0.33 eV too low (21%), and its energies to free an H atom 0.48 eV too high (18%). Some of the measured barriers count from H₂ dissolved in the oxide, which could move that first error by 0.1 eV (6%) either way. Those are all in Si, SiGe, SiC or SiO₂, and no other material's, passivant's or step's energy was checked. r²SCAN's anharmonic X–H stretches were on average 2.6% from 12 measured ones, some of them on free surfaces. That failed our check, as it did no better between like cases than predicting no change. Against 10 measured levels of dangling bonds at Si and SiC under SiO₂, HSE06 was 0.58 eV off on average (28% of the gap). That failed our check, as it did no better between like cases than predicting no change. On Si its +1/0 levels were on average 0.31 eV too low (28%), and its 0/−1 levels 0.13 eV too high (12%). On SiC those of a C adatom over a second-layer C, which may not be the measured centre, were 2.01 eV too high (62%). Against 46 measured levels of main-group defects in bulk crystals, placed in the middle of such stacks' channels, HSE06 gave a value for 43, and was 0.13 eV off on average (7% of the gap). That missed our marks, but beat predicting no change between like cases. Against 24 measured levels of transition metals placed likewise, HSE06 was 0.18 eV off on average (13% of the gap). That passed our check. Against 9 measured levels in insulators, which are less surely assigned, HSE06 gave a value for 7, and was 0.54 eV off on average (8% of the insulator's calculated gap), mostly too low. That missed our marks, but beat predicting no change between like cases. Against 36 measured valence offsets at insulators, HSE06 was 0.73 eV off on average (36% of their size), mostly too low. That missed our marks, but beat predicting no change between like cases. HSE06's isotropic hyperfine couplings were a median of 22% from 9 measured ones. That missed our marks, but beat predicting no change between like cases."], "members": [{"member": "at a depth of -0.1 Å (O257, which was bonded to one Ga, one Hf and one Zn)", "note": "In HSE06 these two charges are never the lowest together. In HSE06's charge +7 and +3 the passivant isn't bonded to C261, as it is in the rest. A level between the two sorts moves the passivant, which may have a barrier. Bare: In HSE06 these atoms have left their sites in the clean stack, by up to 4.1 Å: in charge +6, Ga11, Zn42, Zn51, O78, O88, O114, O117 and O191; in charge +4, Ga11, Zn42, Zn51, O88 and O117; in charge +3 and +2, Ga11, O78, O88 and O117; in charge +1 and 0, O88 and O117. The energies and levels of such a charge include that rearrangement. Bare: In HSE06's charge +6, +4, +3, +2 and +1 the stack has rebonded well beyond the defect, and an atom over 5 Å away has moved by over 1 Å. Its energy and levels include that rearrangement. With the passivant: In HSE06 these atoms have left their sites in the clean stack, by up to 4.0 Å: in charge +7, Ga11, Zn42, Zn51, O78, O88, O114, O117 and O191; in charge +5, Ga11, Zn42, Zn51, O78, O88 and O117; in charge +4 and +3, Ga11, O78, O88 and O117; in charge +2 and +1, O88 and O117. The energies and levels of such a charge include that rearrangement. With the passivant: In charge 0 the atoms ended in different forms in HSE06 and r²SCAN, so part of their difference is one of structure. With the passivant: In HSE06's charge +7, +5, +4, +3, +2 and +1 the stack has rebonded well beyond the defect, and an atom over 5 Å away has moved by over 1 Å. Its energy and levels include that rearrangement."}, {"member": "at a depth of 1.9 Å (O227, which was bonded to two Ga and one In)", "note": "In HSE06 these two charges are never the lowest together. In HSE06's charge +7, +5 and +4 the passivant isn't bonded to C261, as it is in the rest. A level between the two sorts moves the passivant, which may have a barrier. This site's other passivants may count from the higher form, so their energies needn't compare with these. Bare: In HSE06 these atoms have left their sites in the clean stack, by up to 2.6 Å: in charge +6, C261, Ga21, Zn42, O85, O112, O196, O197, O209, O213 and O237; in charge +4 and +3, C261, Ga21, Zn42, Zn60, O197 and O213; in charge +2, C261, Ga21, Zn42, O197 and O213; in charge +1 and 0, O85; in charge −1 and −2, Zn51. The energies and levels of such a charge include that rearrangement. Bare: In HSE06's charge +6, +4, +3, +2, −1 and −2 the stack has rebonded well beyond the defect, and an atom over 5 Å away has moved by over 1 Å. Its energy and levels include that rearrangement. Bare: In HSE06 the far atoms' potential fits the model of charge +6 poorly, so its correction is less sure. With the passivant: In HSE06 these atoms have left their sites in the clean stack, by up to 3.0 Å: in charge +7, C261, Ga21, Zn42, O85, O112, O114, O196, O197, O209, O213 and O237; in charge +5, C261, Ga21, Zn42, Zn60, O197 and O213; in charge +4, C261, Ga21, Zn42, O114, O196, O197 and O213; in charge +3, C261 and Zn42. The energies and levels of such a charge include that rearrangement. With the passivant: In HSE06's charge +7, +5, +4 and +3 the stack has rebonded well beyond the defect, and an atom over 5 Å away has moved by over 1 Å. Its energy and levels include that rearrangement. With the passivant: In HSE06 the far atoms' potential fits the model of charge +7 poorly, so its correction is less sure. "}, {"member": "at a depth of 6.8 Å (O65, which was bonded to two Ga and one In)", "note": "In HSE06 these two charges are never the lowest together. In HSE06's charge +7 the passivant isn't bonded to C261, as it is in the rest. A level between the two sorts moves the passivant, which may have a barrier. Bare: In HSE06's charge +6 every held start rebonded, so that the defect left the site at which it was made, or spread into the glass. A level to a charge that stayed includes that rearrangement, which needn't be undone when the carrier returns. Bare: In HSE06 these atoms have left their sites in the clean stack, by up to 2.3 Å: in charge +4 and +3, C261 and Ga17; in charge +2, Ga17; in charge +1, Ga17 and O121; in charge −2, O121. The energies and levels of such a charge include that rearrangement. Bare: In charge +3 and +2 the atoms ended in different forms in HSE06 and r²SCAN, so part of their difference is one of structure. Bare: In HSE06's charge +4 and +3 the stack has rebonded well beyond the defect, and an atom over 5 Å away has moved by over 1 Å. Its energy and levels include that rearrangement. Bare: In HSE06 the far atoms' potential fits the model of charge +6 poorly, so its correction is less sure. With the passivant: In r²SCAN charge +3 lies 0.22 eV lower, by its relaxation alone, once the defect has moved to a site nearby, which isn't counted here. With the passivant: In HSE06 these atoms have left their sites in the clean stack, by up to 3.1 Å: in charge +7, C261, Ga17, Zn48, O67, O90, O123 and O184; in charge +5, +4 and +3, C261 and Ga17; in charge +2, +1, 0 and −1, Ga17. The energies and levels of such a charge include that rearrangement. With the passivant: In charge +5 the atoms ended in different forms in HSE06 and r²SCAN, so part of their difference is one of structure. With the passivant: In HSE06's charge +7, +5, +4 and +3 the stack has rebonded well beyond the defect, and an atom over 5 Å away has moved by over 1 Å. Its energy and levels include that rearrangement. With the passivant: In HSE06 the far atoms' potential fits the model of charge +7, +5, +4 and +3 poorly, so its correction is less sure.", "HSE06": 3.62, "HISS": 4.14, "TASK": 2.53, "r²SCAN": 2.49}]}, {"quantity": "the level +2/+1 with the passivant, in eV over the valence edge of amorphous InGa₃Zn₂O₈", "methods_and_checks": ["Plane-wave PAW DFT, with waves that fade out about a cutoff of 510 eV and end at 561, the one k-point (¼, ¼, ¼) and 0.01 eV of Gaussian smearing. The meta-GGA r²SCAN and the screened hybrid HSE06 each relaxed all the atoms, at a fixed lattice. The learned potential PET-MAD proposed the forms. Each defect is in its lowest held charge, and a group such as OH is whole unless a note says otherwise. A layer's band edges are calculated apart, in the same functional on a k-mesh, and lined up by the potential at its inner atoms. They are the bulk material's, and lack a thin layer's confinement, though a monolayer's are those of the lone sheet. A crystal's have r²SCAN's shift from spin–orbit coupling, which nothing else has, and a glass's lie in the tails of its bands. Against 10 measured activation energies of H₂'s reaction with dangling bonds and of the H's loss, with zero-point terms, HSE06 was 0.35 eV off on average (16% of their size). That missed our marks, but beat predicting no change between like cases. The others' mean misses were: HISS 0.36 eV (17%), r²SCAN 0.39 eV (18%). At the Si and Ge of a channel, its barriers counted from H₂ in the gas were on average 0.33 eV too low (21%), and its energies to free an H atom 0.48 eV too high (18%). Some of the measured barriers count from H₂ dissolved in the oxide, which could move that first error by 0.1 eV (6%) either way. Those are all in Si, SiGe, SiC or SiO₂, and no other material's, passivant's or step's energy was checked. r²SCAN's anharmonic X–H stretches were on average 2.6% from 12 measured ones, some of them on free surfaces. That failed our check, as it did no better between like cases than predicting no change. Against 10 measured levels of dangling bonds at Si and SiC under SiO₂, HSE06 was 0.58 eV off on average (28% of the gap). That failed our check, as it did no better between like cases than predicting no change. On Si its +1/0 levels were on average 0.31 eV too low (28%), and its 0/−1 levels 0.13 eV too high (12%). On SiC those of a C adatom over a second-layer C, which may not be the measured centre, were 2.01 eV too high (62%). Against 46 measured levels of main-group defects in bulk crystals, placed in the middle of such stacks' channels, HSE06 gave a value for 43, and was 0.13 eV off on average (7% of the gap). That missed our marks, but beat predicting no change between like cases. Against 24 measured levels of transition metals placed likewise, HSE06 was 0.18 eV off on average (13% of the gap). That passed our check. Against 9 measured levels in insulators, which are less surely assigned, HSE06 gave a value for 7, and was 0.54 eV off on average (8% of the insulator's calculated gap), mostly too low. That missed our marks, but beat predicting no change between like cases. Against 36 measured valence offsets at insulators, HSE06 was 0.73 eV off on average (36% of their size), mostly too low. That missed our marks, but beat predicting no change between like cases. HSE06's isotropic hyperfine couplings were a median of 22% from 9 measured ones. That missed our marks, but beat predicting no change between like cases."], "members": [{"member": "at a depth of -0.1 Å (O257, which was bonded to one Ga, one Hf and one Zn)", "note": "In HSE06 these two charges are never the lowest together. In HSE06's charge +7 and +3 the passivant isn't bonded to C261, as it is in the rest. A level between the two sorts moves the passivant, which may have a barrier. Bare: In HSE06 these atoms have left their sites in the clean stack, by up to 4.1 Å: in charge +6, Ga11, Zn42, Zn51, O78, O88, O114, O117 and O191; in charge +4, Ga11, Zn42, Zn51, O88 and O117; in charge +3 and +2, Ga11, O78, O88 and O117; in charge +1 and 0, O88 and O117. The energies and levels of such a charge include that rearrangement. Bare: In HSE06's charge +6, +4, +3, +2 and +1 the stack has rebonded well beyond the defect, and an atom over 5 Å away has moved by over 1 Å. Its energy and levels include that rearrangement. With the passivant: In HSE06 these atoms have left their sites in the clean stack, by up to 4.0 Å: in charge +7, Ga11, Zn42, Zn51, O78, O88, O114, O117 and O191; in charge +5, Ga11, Zn42, Zn51, O78, O88 and O117; in charge +4 and +3, Ga11, O78, O88 and O117; in charge +2 and +1, O88 and O117. The energies and levels of such a charge include that rearrangement. With the passivant: In charge 0 the atoms ended in different forms in HSE06 and r²SCAN, so part of their difference is one of structure. With the passivant: In HSE06's charge +7, +5, +4, +3, +2 and +1 the stack has rebonded well beyond the defect, and an atom over 5 Å away has moved by over 1 Å. Its energy and levels include that rearrangement."}, {"member": "at a depth of 1.9 Å (O227, which was bonded to two Ga and one In)", "note": "In HSE06 these two charges are never the lowest together. In HSE06's charge +7, +5 and +4 the passivant isn't bonded to C261, as it is in the rest. A level between the two sorts moves the passivant, which may have a barrier. This site's other passivants may count from the higher form, so their energies needn't compare with these. Bare: In HSE06 these atoms have left their sites in the clean stack, by up to 2.6 Å: in charge +6, C261, Ga21, Zn42, O85, O112, O196, O197, O209, O213 and O237; in charge +4 and +3, C261, Ga21, Zn42, Zn60, O197 and O213; in charge +2, C261, Ga21, Zn42, O197 and O213; in charge +1 and 0, O85; in charge −1 and −2, Zn51. The energies and levels of such a charge include that rearrangement. Bare: In HSE06's charge +6, +4, +3, +2, −1 and −2 the stack has rebonded well beyond the defect, and an atom over 5 Å away has moved by over 1 Å. Its energy and levels include that rearrangement. Bare: In HSE06 the far atoms' potential fits the model of charge +6 poorly, so its correction is less sure. With the passivant: In HSE06 these atoms have left their sites in the clean stack, by up to 3.0 Å: in charge +7, C261, Ga21, Zn42, O85, O112, O114, O196, O197, O209, O213 and O237; in charge +5, C261, Ga21, Zn42, Zn60, O197 and O213; in charge +4, C261, Ga21, Zn42, O114, O196, O197 and O213; in charge +3, C261 and Zn42. The energies and levels of such a charge include that rearrangement. With the passivant: In HSE06's charge +7, +5, +4 and +3 the stack has rebonded well beyond the defect, and an atom over 5 Å away has moved by over 1 Å. Its energy and levels include that rearrangement. With the passivant: In HSE06 the far atoms' potential fits the model of charge +7 poorly, so its correction is less sure. ", "HSE06": 1.9, "HISS": 2.52, "TASK": 1.04, "r²SCAN": 1.08}, {"member": "at a depth of 6.8 Å (O65, which was bonded to two Ga and one In)", "note": "In HSE06 these two charges are never the lowest together. In HSE06's charge +7 the passivant isn't bonded to C261, as it is in the rest. A level between the two sorts moves the passivant, which may have a barrier. Bare: In HSE06's charge +6 every held start rebonded, so that the defect left the site at which it was made, or spread into the glass. A level to a charge that stayed includes that rearrangement, which needn't be undone when the carrier returns. Bare: In HSE06 these atoms have left their sites in the clean stack, by up to 2.3 Å: in charge +4 and +3, C261 and Ga17; in charge +2, Ga17; in charge +1, Ga17 and O121; in charge −2, O121. The energies and levels of such a charge include that rearrangement. Bare: In charge +3 and +2 the atoms ended in different forms in HSE06 and r²SCAN, so part of their difference is one of structure. Bare: In HSE06's charge +4 and +3 the stack has rebonded well beyond the defect, and an atom over 5 Å away has moved by over 1 Å. Its energy and levels include that rearrangement. Bare: In HSE06 the far atoms' potential fits the model of charge +6 poorly, so its correction is less sure. With the passivant: In r²SCAN charge +3 lies 0.22 eV lower, by its relaxation alone, once the defect has moved to a site nearby, which isn't counted here. With the passivant: In HSE06 these atoms have left their sites in the clean stack, by up to 3.1 Å: in charge +7, C261, Ga17, Zn48, O67, O90, O123 and O184; in charge +5, +4 and +3, C261 and Ga17; in charge +2, +1, 0 and −1, Ga17. The energies and levels of such a charge include that rearrangement. With the passivant: In charge +5 the atoms ended in different forms in HSE06 and r²SCAN, so part of their difference is one of structure. With the passivant: In HSE06's charge +7, +5, +4 and +3 the stack has rebonded well beyond the defect, and an atom over 5 Å away has moved by over 1 Å. Its energy and levels include that rearrangement. With the passivant: In HSE06 the far atoms' potential fits the model of charge +7, +5, +4 and +3 poorly, so its correction is less sure.", "HSE06": 1.38, "HISS": 1.89, "TASK": 0.56, "r²SCAN": 0.58}]}, {"quantity": "the level +1/0 with the passivant, in eV over the valence edge of amorphous InGa₃Zn₂O₈", "methods_and_checks": ["Plane-wave PAW DFT, with waves that fade out about a cutoff of 510 eV and end at 561, the one k-point (¼, ¼, ¼) and 0.01 eV of Gaussian smearing. The meta-GGA r²SCAN and the screened hybrid HSE06 each relaxed all the atoms, at a fixed lattice. The learned potential PET-MAD proposed the forms. Each defect is in its lowest held charge, and a group such as OH is whole unless a note says otherwise. A layer's band edges are calculated apart, in the same functional on a k-mesh, and lined up by the potential at its inner atoms. They are the bulk material's, and lack a thin layer's confinement, though a monolayer's are those of the lone sheet. A crystal's have r²SCAN's shift from spin–orbit coupling, which nothing else has, and a glass's lie in the tails of its bands. Against 10 measured activation energies of H₂'s reaction with dangling bonds and of the H's loss, with zero-point terms, HSE06 was 0.35 eV off on average (16% of their size). That missed our marks, but beat predicting no change between like cases. The others' mean misses were: HISS 0.36 eV (17%), r²SCAN 0.39 eV (18%). At the Si and Ge of a channel, its barriers counted from H₂ in the gas were on average 0.33 eV too low (21%), and its energies to free an H atom 0.48 eV too high (18%). Some of the measured barriers count from H₂ dissolved in the oxide, which could move that first error by 0.1 eV (6%) either way. Those are all in Si, SiGe, SiC or SiO₂, and no other material's, passivant's or step's energy was checked. r²SCAN's anharmonic X–H stretches were on average 2.6% from 12 measured ones, some of them on free surfaces. That failed our check, as it did no better between like cases than predicting no change. Against 10 measured levels of dangling bonds at Si and SiC under SiO₂, HSE06 was 0.58 eV off on average (28% of the gap). That failed our check, as it did no better between like cases than predicting no change. On Si its +1/0 levels were on average 0.31 eV too low (28%), and its 0/−1 levels 0.13 eV too high (12%). On SiC those of a C adatom over a second-layer C, which may not be the measured centre, were 2.01 eV too high (62%). Against 46 measured levels of main-group defects in bulk crystals, placed in the middle of such stacks' channels, HSE06 gave a value for 43, and was 0.13 eV off on average (7% of the gap). That missed our marks, but beat predicting no change between like cases. Against 24 measured levels of transition metals placed likewise, HSE06 was 0.18 eV off on average (13% of the gap). That passed our check. Against 9 measured levels in insulators, which are less surely assigned, HSE06 gave a value for 7, and was 0.54 eV off on average (8% of the insulator's calculated gap), mostly too low. That missed our marks, but beat predicting no change between like cases. Against 36 measured valence offsets at insulators, HSE06 was 0.73 eV off on average (36% of their size), mostly too low. That missed our marks, but beat predicting no change between like cases. HSE06's isotropic hyperfine couplings were a median of 22% from 9 measured ones. That missed our marks, but beat predicting no change between like cases."], "members": [{"member": "at a depth of -0.1 Å (O257, which was bonded to one Ga, one Hf and one Zn)", "note": "In HSE06 these two charges are never the lowest together. In HSE06's charge +7 and +3 the passivant isn't bonded to C261, as it is in the rest. A level between the two sorts moves the passivant, which may have a barrier. Bare: In HSE06 these atoms have left their sites in the clean stack, by up to 4.1 Å: in charge +6, Ga11, Zn42, Zn51, O78, O88, O114, O117 and O191; in charge +4, Ga11, Zn42, Zn51, O88 and O117; in charge +3 and +2, Ga11, O78, O88 and O117; in charge +1 and 0, O88 and O117. The energies and levels of such a charge include that rearrangement. Bare: In HSE06's charge +6, +4, +3, +2 and +1 the stack has rebonded well beyond the defect, and an atom over 5 Å away has moved by over 1 Å. Its energy and levels include that rearrangement. With the passivant: In HSE06 these atoms have left their sites in the clean stack, by up to 4.0 Å: in charge +7, Ga11, Zn42, Zn51, O78, O88, O114, O117 and O191; in charge +5, Ga11, Zn42, Zn51, O78, O88 and O117; in charge +4 and +3, Ga11, O78, O88 and O117; in charge +2 and +1, O88 and O117. The energies and levels of such a charge include that rearrangement. With the passivant: In charge 0 the atoms ended in different forms in HSE06 and r²SCAN, so part of their difference is one of structure. With the passivant: In HSE06's charge +7, +5, +4, +3, +2 and +1 the stack has rebonded well beyond the defect, and an atom over 5 Å away has moved by over 1 Å. Its energy and levels include that rearrangement."}, {"member": "at a depth of 1.9 Å (O227, which was bonded to two Ga and one In)", "note": "In HSE06 these two charges are never the lowest together. In HSE06's charge +7, +5 and +4 the passivant isn't bonded to C261, as it is in the rest. A level between the two sorts moves the passivant, which may have a barrier. This site's other passivants may count from the higher form, so their energies needn't compare with these. Bare: In HSE06 these atoms have left their sites in the clean stack, by up to 2.6 Å: in charge +6, C261, Ga21, Zn42, O85, O112, O196, O197, O209, O213 and O237; in charge +4 and +3, C261, Ga21, Zn42, Zn60, O197 and O213; in charge +2, C261, Ga21, Zn42, O197 and O213; in charge +1 and 0, O85; in charge −1 and −2, Zn51. The energies and levels of such a charge include that rearrangement. Bare: In HSE06's charge +6, +4, +3, +2, −1 and −2 the stack has rebonded well beyond the defect, and an atom over 5 Å away has moved by over 1 Å. Its energy and levels include that rearrangement. Bare: In HSE06 the far atoms' potential fits the model of charge +6 poorly, so its correction is less sure. With the passivant: In HSE06 these atoms have left their sites in the clean stack, by up to 3.0 Å: in charge +7, C261, Ga21, Zn42, O85, O112, O114, O196, O197, O209, O213 and O237; in charge +5, C261, Ga21, Zn42, Zn60, O197 and O213; in charge +4, C261, Ga21, Zn42, O114, O196, O197 and O213; in charge +3, C261 and Zn42. The energies and levels of such a charge include that rearrangement. With the passivant: In HSE06's charge +7, +5, +4 and +3 the stack has rebonded well beyond the defect, and an atom over 5 Å away has moved by over 1 Å. Its energy and levels include that rearrangement. With the passivant: In HSE06 the far atoms' potential fits the model of charge +7 poorly, so its correction is less sure. ", "HISS": 4.51, "TASK": 2.72, "r²SCAN": 2.73}, {"member": "at a depth of 6.8 Å (O65, which was bonded to two Ga and one In)", "note": "In HSE06 these two charges are never the lowest together. In HSE06's charge +7 the passivant isn't bonded to C261, as it is in the rest. A level between the two sorts moves the passivant, which may have a barrier. Bare: In HSE06's charge +6 every held start rebonded, so that the defect left the site at which it was made, or spread into the glass. A level to a charge that stayed includes that rearrangement, which needn't be undone when the carrier returns. Bare: In HSE06 these atoms have left their sites in the clean stack, by up to 2.3 Å: in charge +4 and +3, C261 and Ga17; in charge +2, Ga17; in charge +1, Ga17 and O121; in charge −2, O121. The energies and levels of such a charge include that rearrangement. Bare: In charge +3 and +2 the atoms ended in different forms in HSE06 and r²SCAN, so part of their difference is one of structure. Bare: In HSE06's charge +4 and +3 the stack has rebonded well beyond the defect, and an atom over 5 Å away has moved by over 1 Å. Its energy and levels include that rearrangement. Bare: In HSE06 the far atoms' potential fits the model of charge +6 poorly, so its correction is less sure. With the passivant: In r²SCAN charge +3 lies 0.22 eV lower, by its relaxation alone, once the defect has moved to a site nearby, which isn't counted here. With the passivant: In HSE06 these atoms have left their sites in the clean stack, by up to 3.1 Å: in charge +7, C261, Ga17, Zn48, O67, O90, O123 and O184; in charge +5, +4 and +3, C261 and Ga17; in charge +2, +1, 0 and −1, Ga17. The energies and levels of such a charge include that rearrangement. With the passivant: In charge +5 the atoms ended in different forms in HSE06 and r²SCAN, so part of their difference is one of structure. With the passivant: In HSE06's charge +7, +5, +4 and +3 the stack has rebonded well beyond the defect, and an atom over 5 Å away has moved by over 1 Å. Its energy and levels include that rearrangement. With the passivant: In HSE06 the far atoms' potential fits the model of charge +7, +5, +4 and +3 poorly, so its correction is less sure.", "HSE06": 3.39, "HISS": 4.01, "TASK": 2.01, "r²SCAN": 2.14}]}, {"quantity": "the level +1/−1 with the passivant, in eV over the valence edge of amorphous InGa₃Zn₂O₈", "methods_and_checks": ["Plane-wave PAW DFT, with waves that fade out about a cutoff of 510 eV and end at 561, the one k-point (¼, ¼, ¼) and 0.01 eV of Gaussian smearing. The meta-GGA r²SCAN and the screened hybrid HSE06 each relaxed all the atoms, at a fixed lattice. The learned potential PET-MAD proposed the forms. Each defect is in its lowest held charge, and a group such as OH is whole unless a note says otherwise. A layer's band edges are calculated apart, in the same functional on a k-mesh, and lined up by the potential at its inner atoms. They are the bulk material's, and lack a thin layer's confinement, though a monolayer's are those of the lone sheet. A crystal's have r²SCAN's shift from spin–orbit coupling, which nothing else has, and a glass's lie in the tails of its bands. Against 10 measured activation energies of H₂'s reaction with dangling bonds and of the H's loss, with zero-point terms, HSE06 was 0.35 eV off on average (16% of their size). That missed our marks, but beat predicting no change between like cases. The others' mean misses were: HISS 0.36 eV (17%), r²SCAN 0.39 eV (18%). At the Si and Ge of a channel, its barriers counted from H₂ in the gas were on average 0.33 eV too low (21%), and its energies to free an H atom 0.48 eV too high (18%). Some of the measured barriers count from H₂ dissolved in the oxide, which could move that first error by 0.1 eV (6%) either way. Those are all in Si, SiGe, SiC or SiO₂, and no other material's, passivant's or step's energy was checked. r²SCAN's anharmonic X–H stretches were on average 2.6% from 12 measured ones, some of them on free surfaces. That failed our check, as it did no better between like cases than predicting no change. Against 10 measured levels of dangling bonds at Si and SiC under SiO₂, HSE06 was 0.58 eV off on average (28% of the gap). That failed our check, as it did no better between like cases than predicting no change. On Si its +1/0 levels were on average 0.31 eV too low (28%), and its 0/−1 levels 0.13 eV too high (12%). On SiC those of a C adatom over a second-layer C, which may not be the measured centre, were 2.01 eV too high (62%). Against 46 measured levels of main-group defects in bulk crystals, placed in the middle of such stacks' channels, HSE06 gave a value for 43, and was 0.13 eV off on average (7% of the gap). That missed our marks, but beat predicting no change between like cases. Against 24 measured levels of transition metals placed likewise, HSE06 was 0.18 eV off on average (13% of the gap). That passed our check. Against 9 measured levels in insulators, which are less surely assigned, HSE06 gave a value for 7, and was 0.54 eV off on average (8% of the insulator's calculated gap), mostly too low. That missed our marks, but beat predicting no change between like cases. Against 36 measured valence offsets at insulators, HSE06 was 0.73 eV off on average (36% of their size), mostly too low. That missed our marks, but beat predicting no change between like cases. HSE06's isotropic hyperfine couplings were a median of 22% from 9 measured ones. That missed our marks, but beat predicting no change between like cases."], "members": [{"member": "at a depth of -0.1 Å (O257, which was bonded to one Ga, one Hf and one Zn)", "note": "In HSE06's charge +7 and +3 the passivant isn't bonded to C261, as it is in the rest. A level between the two sorts moves the passivant, which may have a barrier. Bare: In HSE06 these atoms have left their sites in the clean stack, by up to 4.1 Å: in charge +6, Ga11, Zn42, Zn51, O78, O88, O114, O117 and O191; in charge +4, Ga11, Zn42, Zn51, O88 and O117; in charge +3 and +2, Ga11, O78, O88 and O117; in charge +1 and 0, O88 and O117. The energies and levels of such a charge include that rearrangement. Bare: In HSE06's charge +6, +4, +3, +2 and +1 the stack has rebonded well beyond the defect, and an atom over 5 Å away has moved by over 1 Å. Its energy and levels include that rearrangement. With the passivant: In HSE06 these atoms have left their sites in the clean stack, by up to 4.0 Å: in charge +7, Ga11, Zn42, Zn51, O78, O88, O114, O117 and O191; in charge +5, Ga11, Zn42, Zn51, O78, O88 and O117; in charge +4 and +3, Ga11, O78, O88 and O117; in charge +2 and +1, O88 and O117. The energies and levels of such a charge include that rearrangement. With the passivant: In charge 0 the atoms ended in different forms in HSE06 and r²SCAN, so part of their difference is one of structure. With the passivant: In HSE06's charge +7, +5, +4, +3, +2 and +1 the stack has rebonded well beyond the defect, and an atom over 5 Å away has moved by over 1 Å. Its energy and levels include that rearrangement.", "HSE06": 3.71, "HISS": 4.32, "TASK": 2.77, "r²SCAN": 2.74}, {"member": "at a depth of 6.8 Å (O65, which was bonded to two Ga and one In)", "note": "In HSE06's charge +7 the passivant isn't bonded to C261, as it is in the rest. A level between the two sorts moves the passivant, which may have a barrier. Bare: In HSE06's charge +6 every held start rebonded, so that the defect left the site at which it was made, or spread into the glass. A level to a charge that stayed includes that rearrangement, which needn't be undone when the carrier returns. Bare: In HSE06 these atoms have left their sites in the clean stack, by up to 2.3 Å: in charge +4 and +3, C261 and Ga17; in charge +2, Ga17; in charge +1, Ga17 and O121; in charge −2, O121. The energies and levels of such a charge include that rearrangement. Bare: In charge +3 and +2 the atoms ended in different forms in HSE06 and r²SCAN, so part of their difference is one of structure. Bare: In HSE06's charge +4 and +3 the stack has rebonded well beyond the defect, and an atom over 5 Å away has moved by over 1 Å. Its energy and levels include that rearrangement. Bare: In HSE06 the far atoms' potential fits the model of charge +6 poorly, so its correction is less sure. With the passivant: In r²SCAN charge +3 lies 0.22 eV lower, by its relaxation alone, once the defect has moved to a site nearby, which isn't counted here. With the passivant: In HSE06 these atoms have left their sites in the clean stack, by up to 3.1 Å: in charge +7, C261, Ga17, Zn48, O67, O90, O123 and O184; in charge +5, +4 and +3, C261 and Ga17; in charge +2, +1, 0 and −1, Ga17. The energies and levels of such a charge include that rearrangement. With the passivant: In charge +5 the atoms ended in different forms in HSE06 and r²SCAN, so part of their difference is one of structure. With the passivant: In HSE06's charge +7, +5, +4 and +3 the stack has rebonded well beyond the defect, and an atom over 5 Å away has moved by over 1 Å. Its energy and levels include that rearrangement. With the passivant: In HSE06 the far atoms' potential fits the model of charge +7, +5, +4 and +3 poorly, so its correction is less sure.", "HSE06": 2.57, "HISS": 3.22, "TASK": 1.51, "r²SCAN": 1.58}], "agreement": {"margin": 0.05, "HISS against HSE06": {"on_each_member's_sign": {"agree": 2, "disagree": 0}, "on_each_pair's_order": {"agree": 1, "disagree": 0}, "mean_difference": 0.63, "mean_absolute_difference_as_percent_of_the_mean_size": 20.1, "mean_absolute_difference_in_changes_between_members_as_percent_of_their_mean_size": 3.5}, "TASK against HSE06": {"on_each_member's_sign": {"agree": 2, "disagree": 0}, "on_each_pair's_order": {"agree": 1, "disagree": 0}, "mean_difference": -1.0, "mean_absolute_difference_as_percent_of_the_mean_size": 31.8, "mean_absolute_difference_in_changes_between_members_as_percent_of_their_mean_size": 10.5}, "r²SCAN against HSE06": {"on_each_member's_sign": {"agree": 2, "disagree": 0}, "on_each_pair's_order": {"agree": 1, "disagree": 0}, "mean_difference": -0.98, "mean_absolute_difference_as_percent_of_the_mean_size": 31.2, "mean_absolute_difference_in_changes_between_members_as_percent_of_their_mean_size": 1.8}}}, {"quantity": "the level 0/−1 with the passivant, in eV over the valence edge of amorphous InGa₃Zn₂O₈", "methods_and_checks": ["Plane-wave PAW DFT, with waves that fade out about a cutoff of 510 eV and end at 561, the one k-point (¼, ¼, ¼) and 0.01 eV of Gaussian smearing. The meta-GGA r²SCAN and the screened hybrid HSE06 each relaxed all the atoms, at a fixed lattice. The learned potential PET-MAD proposed the forms. Each defect is in its lowest held charge, and a group such as OH is whole unless a note says otherwise. A layer's band edges are calculated apart, in the same functional on a k-mesh, and lined up by the potential at its inner atoms. They are the bulk material's, and lack a thin layer's confinement, though a monolayer's are those of the lone sheet. A crystal's have r²SCAN's shift from spin–orbit coupling, which nothing else has, and a glass's lie in the tails of its bands. Against 10 measured activation energies of H₂'s reaction with dangling bonds and of the H's loss, with zero-point terms, HSE06 was 0.35 eV off on average (16% of their size). That missed our marks, but beat predicting no change between like cases. The others' mean misses were: HISS 0.36 eV (17%), r²SCAN 0.39 eV (18%). At the Si and Ge of a channel, its barriers counted from H₂ in the gas were on average 0.33 eV too low (21%), and its energies to free an H atom 0.48 eV too high (18%). Some of the measured barriers count from H₂ dissolved in the oxide, which could move that first error by 0.1 eV (6%) either way. Those are all in Si, SiGe, SiC or SiO₂, and no other material's, passivant's or step's energy was checked. r²SCAN's anharmonic X–H stretches were on average 2.6% from 12 measured ones, some of them on free surfaces. That failed our check, as it did no better between like cases than predicting no change. Against 10 measured levels of dangling bonds at Si and SiC under SiO₂, HSE06 was 0.58 eV off on average (28% of the gap). That failed our check, as it did no better between like cases than predicting no change. On Si its +1/0 levels were on average 0.31 eV too low (28%), and its 0/−1 levels 0.13 eV too high (12%). On SiC those of a C adatom over a second-layer C, which may not be the measured centre, were 2.01 eV too high (62%). Against 46 measured levels of main-group defects in bulk crystals, placed in the middle of such stacks' channels, HSE06 gave a value for 43, and was 0.13 eV off on average (7% of the gap). That missed our marks, but beat predicting no change between like cases. Against 24 measured levels of transition metals placed likewise, HSE06 was 0.18 eV off on average (13% of the gap). That passed our check. Against 9 measured levels in insulators, which are less surely assigned, HSE06 gave a value for 7, and was 0.54 eV off on average (8% of the insulator's calculated gap), mostly too low. That missed our marks, but beat predicting no change between like cases. Against 36 measured valence offsets at insulators, HSE06 was 0.73 eV off on average (36% of their size), mostly too low. That missed our marks, but beat predicting no change between like cases. HSE06's isotropic hyperfine couplings were a median of 22% from 9 measured ones. That missed our marks, but beat predicting no change between like cases."], "members": [{"member": "at a depth of -0.1 Å (O257, which was bonded to one Ga, one Hf and one Zn)", "note": "In HSE06 these two charges are never the lowest together. In HSE06's charge +7 and +3 the passivant isn't bonded to C261, as it is in the rest. A level between the two sorts moves the passivant, which may have a barrier. Bare: In HSE06 these atoms have left their sites in the clean stack, by up to 4.1 Å: in charge +6, Ga11, Zn42, Zn51, O78, O88, O114, O117 and O191; in charge +4, Ga11, Zn42, Zn51, O88 and O117; in charge +3 and +2, Ga11, O78, O88 and O117; in charge +1 and 0, O88 and O117. The energies and levels of such a charge include that rearrangement. Bare: In HSE06's charge +6, +4, +3, +2 and +1 the stack has rebonded well beyond the defect, and an atom over 5 Å away has moved by over 1 Å. Its energy and levels include that rearrangement. With the passivant: In HSE06 these atoms have left their sites in the clean stack, by up to 4.0 Å: in charge +7, Ga11, Zn42, Zn51, O78, O88, O114, O117 and O191; in charge +5, Ga11, Zn42, Zn51, O78, O88 and O117; in charge +4 and +3, Ga11, O78, O88 and O117; in charge +2 and +1, O88 and O117. The energies and levels of such a charge include that rearrangement. With the passivant: In charge 0 the atoms ended in different forms in HSE06 and r²SCAN, so part of their difference is one of structure. With the passivant: In HSE06's charge +7, +5, +4, +3, +2 and +1 the stack has rebonded well beyond the defect, and an atom over 5 Å away has moved by over 1 Å. Its energy and levels include that rearrangement.", "HSE06": 2.98, "HISS": 3.79, "TASK": 2.14, "r²SCAN": 2.12}, {"member": "at a depth of 1.9 Å (O227, which was bonded to two Ga and one In)", "note": "In HSE06 these two charges are never the lowest together. In HSE06's charge +7, +5 and +4 the passivant isn't bonded to C261, as it is in the rest. A level between the two sorts moves the passivant, which may have a barrier. This site's other passivants may count from the higher form, so their energies needn't compare with these. Bare: In HSE06 these atoms have left their sites in the clean stack, by up to 2.6 Å: in charge +6, C261, Ga21, Zn42, O85, O112, O196, O197, O209, O213 and O237; in charge +4 and +3, C261, Ga21, Zn42, Zn60, O197 and O213; in charge +2, C261, Ga21, Zn42, O197 and O213; in charge +1 and 0, O85; in charge −1 and −2, Zn51. The energies and levels of such a charge include that rearrangement. Bare: In HSE06's charge +6, +4, +3, +2, −1 and −2 the stack has rebonded well beyond the defect, and an atom over 5 Å away has moved by over 1 Å. Its energy and levels include that rearrangement. Bare: In HSE06 the far atoms' potential fits the model of charge +6 poorly, so its correction is less sure. With the passivant: In HSE06 these atoms have left their sites in the clean stack, by up to 3.0 Å: in charge +7, C261, Ga21, Zn42, O85, O112, O114, O196, O197, O209, O213 and O237; in charge +5, C261, Ga21, Zn42, Zn60, O197 and O213; in charge +4, C261, Ga21, Zn42, O114, O196, O197 and O213; in charge +3, C261 and Zn42. The energies and levels of such a charge include that rearrangement. With the passivant: In HSE06's charge +7, +5, +4 and +3 the stack has rebonded well beyond the defect, and an atom over 5 Å away has moved by over 1 Å. Its energy and levels include that rearrangement. With the passivant: In HSE06 the far atoms' potential fits the model of charge +7 poorly, so its correction is less sure. ", "HSE06": 2.25, "HISS": 2.7, "TASK": 1.8, "r²SCAN": 1.55}, {"member": "at a depth of 6.8 Å (O65, which was bonded to two Ga and one In)", "note": "In HSE06 these two charges are never the lowest together. In HSE06's charge +7 the passivant isn't bonded to C261, as it is in the rest. A level between the two sorts moves the passivant, which may have a barrier. Bare: In HSE06's charge +6 every held start rebonded, so that the defect left the site at which it was made, or spread into the glass. A level to a charge that stayed includes that rearrangement, which needn't be undone when the carrier returns. Bare: In HSE06 these atoms have left their sites in the clean stack, by up to 2.3 Å: in charge +4 and +3, C261 and Ga17; in charge +2, Ga17; in charge +1, Ga17 and O121; in charge −2, O121. The energies and levels of such a charge include that rearrangement. Bare: In charge +3 and +2 the atoms ended in different forms in HSE06 and r²SCAN, so part of their difference is one of structure. Bare: In HSE06's charge +4 and +3 the stack has rebonded well beyond the defect, and an atom over 5 Å away has moved by over 1 Å. Its energy and levels include that rearrangement. Bare: In HSE06 the far atoms' potential fits the model of charge +6 poorly, so its correction is less sure. With the passivant: In r²SCAN charge +3 lies 0.22 eV lower, by its relaxation alone, once the defect has moved to a site nearby, which isn't counted here. With the passivant: In HSE06 these atoms have left their sites in the clean stack, by up to 3.1 Å: in charge +7, C261, Ga17, Zn48, O67, O90, O123 and O184; in charge +5, +4 and +3, C261 and Ga17; in charge +2, +1, 0 and −1, Ga17. The energies and levels of such a charge include that rearrangement. With the passivant: In charge +5 the atoms ended in different forms in HSE06 and r²SCAN, so part of their difference is one of structure. With the passivant: In HSE06's charge +7, +5, +4 and +3 the stack has rebonded well beyond the defect, and an atom over 5 Å away has moved by over 1 Å. Its energy and levels include that rearrangement. With the passivant: In HSE06 the far atoms' potential fits the model of charge +7, +5, +4 and +3 poorly, so its correction is less sure.", "HSE06": 1.75, "HISS": 2.43, "TASK": 1.0, "r²SCAN": 1.01}], "agreement": {"margin": 0.05, "HISS against HSE06": {"on_each_member's_sign": {"agree": 3, "disagree": 0}, "on_each_pair's_order": {"agree": 3, "disagree": 0}, "mean_difference": 0.647, "mean_absolute_difference_as_percent_of_the_mean_size": 27.8, "mean_absolute_difference_in_changes_between_members_as_percent_of_their_mean_size": 29.3}, "TASK against HSE06": {"on_each_member's_sign": {"agree": 3, "disagree": 0}, "on_each_pair's_order": {"agree": 3, "disagree": 0}, "mean_difference": -0.68, "mean_absolute_difference_as_percent_of_the_mean_size": 29.2, "mean_absolute_difference_in_changes_between_members_as_percent_of_their_mean_size": 31.7}, "r²SCAN against HSE06": {"on_each_member's_sign": {"agree": 3, "disagree": 0}, "on_each_pair's_order": {"agree": 3, "disagree": 0}, "mean_difference": -0.767, "mean_absolute_difference_as_percent_of_the_mean_size": 33.0, "mean_absolute_difference_in_changes_between_members_as_percent_of_their_mean_size": 13.0}}}]}